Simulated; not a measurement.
{"formula": "K2AgRhF6", "space_group": "Fm-3m", "property": "electric field gradients and quadrupole couplings", "method": {"name": "r²SCAN", "program": "dft", "known_error": "In our tests on 74 crystals, 83 quadrupole couplings of various elements lay typically 10% from the measured ones, and within 25% four times in five, though small ones can be far off."}, "notes": ["The gradients are for atoms at rest. Vzz is the tensor's principal value of largest size.", "The remaining notes are on the crystal's structure and ground state.", "r²SCAN puts Cu's and Ag's filled d levels too high, so such a compound's gap is typically 1 to 2 eV too narrow, and can close."], "structure": {"cell": {"a": 8.597}, "sites": [["K", "8c", 0.25, 0.25, 0.25], ["Ag", "4a", 0, 0, 0], ["Rh", "4b", 0.5, 0.5, 0.5], ["F", "24e", 0.2689, 0, 0]], "relaxed_in": "r²SCAN", "starting_structure": "a calculated one from the Materials Project"}, "values": {"sites": {"K": {"Vzz_1e21_V_per_m2": 0.0}, "Ag": {"Vzz_1e21_V_per_m2": 0.0}, "Rh": {"Vzz_1e21_V_per_m2": 0.0}, "F": {"Vzz_1e21_V_per_m2": 15.3, "asymmetry": 0.0, "Vzz_axis": "along ⟨100⟩ (towards a neighbouring Rh)"}}}, "ground_state": {"method": "r²SCAN", "program": "dft", "energy_above_hull_meV_per_atom": 16, "magnetic_order": "none"}, "notes_on_the_results": {"notes": ["Among the atoms of F, Vzz lies along 3 different directions.", "By Löwdin's projections, F's p orbital along the axis of Vzz holds 1.74 electrons, and the two across it 1.97 each on average. These counts move charge from anions to cations, so they compare only between sites with like neighbours, and to about 0.03 electron. In our tests such counts followed large changes of a gradient, but not always those of about 10%.", "The remaining notes are on the crystal's structure and ground state.", "The crystal lies 16 meV per atom above another structure of this formula, one from our own calculations in space group P2_1/c."]}, "run_times": {"this_property": ["r²SCAN single point with electric field gradients (10 atoms, 6×6×6 k-mesh): 8 s on 4 vCPUs (Intel Xeon).", "r²SCAN single point (10 atoms, 6×6×6 k-mesh): 5 s on 4 vCPUs (AMD EPYC).", "Together these used 52 vCPU-seconds."]}}